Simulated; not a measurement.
{"formula": "Pt2Ga5", "space_group": "C2/c", "property": "plasma frequency and Fermi velocity", "method": {"name": "r²SCAN", "program": "The DFT code and BoltzTraP2 26.3.1", "known_error": "In our tests on 28 metals, its plasma frequencies missed the measured ones by 13% in the median and were mostly too high, most of all in the magnets Fe and FeSn, at 1.7 and 2.6 times the measured."}, "notes": ["BoltzTraP2 interpolated the bands from 1887 irreducible k-points. The sums over the Fermi surface are at 300 K, without spin–orbit coupling. The plasma frequency is Drude's, unscreened. All electrons are taken to have one mean free path λ, which isn't calculated. Correlations that make electrons heavier are left out."], "values": {"plasma_frequency_eV": 3.45, "rms_fermi_velocity_1e5_m_per_s": 6.41, "resistivity_times_mean_free_path_1e-16_ohm_m2": 28.7, "lowest_plasma_frequency_eV": 3.1, "highest_plasma_frequency_eV": 4.02, "resistivity_times_mean_free_path_along_best_axis_1e-16_ohm_m2": 24.1, "resistivity_times_mean_free_path_along_worst_axis_1e-16_ohm_m2": 33.7}, "structure": {"cell": {"a": 12.087, "b": 6.25, "c": 6.424, "beta": 96.28}, "sites": [["Pt", "8f", 0.1032, 0.2273, 0.1105], ["Ga", "4e", 0, 0.8944, 0.25], ["Ga", "8f", 0.0944, 0.3892, 0.4646], ["Ga", "8f", 0.218, 0.0402, 0.85]], "relaxed_in": "r²SCAN", "starting_structure": "a calculated one from the Alexandria database"}, "ground_state": {"method": "r²SCAN", "program": "dft", "energy_above_hull_meV_per_atom": 83, "magnetic_order": "none"}, "notes_on_the_results": {"notes": ["The plasma frequency is 4.02 eV at 15° from c, 3.16 along b and 3.10 at 15° from the normal to the bc plane, with a root mean square of 3.45. On their own k-mesh, these sums have 0.19 states per eV and atom at the Fermi level.", "The resistivity times λ is 24.1 × 10⁻¹⁶ Ω m² at 19° from c, 30.1 along b and 33.7 at 19° from the normal to the bc plane, with a harmonic mean of 28.7."]}, "run_times": {"this_property": ["r²SCAN single point with band energies, 8 runs (14 atoms, 200 k-points): from 12 s (bands at 94 k-points) to 88 s (bands at 320 k-points) on 16 vCPUs, summing to 4.9 min.", "BoltzTraP2, band interpolation and Boltzmann transport, 4 runs (14 atoms, 5 bands): from 3 s (94 irreducible k-points) to 19 s (1,887 irreducible k-points) on 4 vCPUs (AMD EPYC), summing to 32 s.", "Together these used 81 vCPU-minutes."]}}